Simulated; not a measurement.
{"formula": "ZnWO4", "space_group": "P2/c", "property": "relaxed structure and formation energy", "method": {"name": "r²SCAN", "program": "our DFT code", "known_error": "On oxides and halides in our tests, it missed measured formation enthalpies by 0.07 eV per atom and volumes by 1% on average. Its competing phases and elements may have used one too. Put on one zero, their energies agreed within 0.13 meV per atom in nine of ten, but about one magnetic run in fifty ended in another state."}, "notes": ["A learned potential took the relaxation's first steps, and DFT finished it. No distortion of lower symmetry was looked for, except any that an order of spins or orbitals brings, so the crystal may be unstable against one.", "The values with spin–orbit coupling rest on a further run, with no atom moved. All the others leave it out. In our tests on six compounds, our DFT code and VASP differed by 0.01 eV per atom on average in the coupling's effect on the formation energy.", "The hull is built from a list of measured and predicted phases of these elements, in the same method. Most of those were relaxed by a learned potential and then loosely by DFT, which in a few left the potential's cell as it was.", "In our tests the cohesive energies of 22 transition metals missed by 0.4 eV per atom on average, and a compound carries its elements' errors in proportion.", "A label such as O1 counts that element's sites, in the structure's order.", "The formation energy is relative to hcp Zn, bcc W and O₂ molecules.", "In a wide-gap oxide of Ti, V, Nb, Ta, Mo or W, the gap in r²SCAN is typically 0 to 15% below the measured edge of absorption, by our tests."], "structure": {"cell": {"a": 4.675, "b": 5.725, "c": 4.912, "beta": 90.56}, "sites": [["Zn", "2e", 0, 0.1795, 0.25], ["W", "2f", 0.5, 0.683, 0.25], ["O", "4g", 0.2438, 0.124, 0.5969], ["O", "4g", 0.2832, 0.394, 0.0635]], "relaxed_in": "r²SCAN", "before_relaxation": {"source": "a measured one from the Crystallography Open Database", "space_group": "P2/c", "cell": {"a": 4.699, "b": 5.729, "c": 4.937, "beta": 90.61}, "sites": [["Zn", "2e", 0, 0.184, 0.25], ["W", "2f", 0.5, 0.6826, 0.25], ["O", "4g", 0.2435, 0.1223, 0.6004], ["O", "4g", 0.2831, 0.3949, 0.0637]]}}, "values": {"formation_energy_eV_per_atom": -2.141, "energy_above_hull_meV_per_atom": 0, "cohesive_energy_eV_per_atom": 5.61, "band_gap_eV": 3.29, "gap_is_direct": false, "least_direct_gap_eV": 3.34, "density_g_per_cm3": 7.91, "volume_Å3_per_atom": 10.96, "magnetic_order": "none", "formation_energy_with_spin_orbit_eV_per_atom": -2.131, "band_gap_with_spin_orbit_eV": 3.28, "least_direct_gap_with_spin_orbit_eV": 3.33, "dimensions_of_bonding": 3, "is_polar": false, "nearest_neighbours_Å": {"W–O": 1.79, "Zn–O": 2.03}, "neighbours": {"Zn": "6 O (2 at 2.03, 2 at 2.07 and 2 at 2.21 Å) [ZnO₆ octahedron, angles 77 to 106°]", "W": "6 O (2 at 1.79, 2 at 1.90 and 2 at 2.14 Å) [WO₆ octahedron, uneven bonds, angles 74 to 104°]", "O1": "1 W at 1.79 Å and 2 Zn at 2.07 and 2.21 Å", "O2": "2 W at 1.90 and 2.14 Å and 1 Zn at 2.03 Å"}, "shortest_distances_of_other_pairs_Å": {"Zn–Zn": 3.2, "W–W": 3.23, "Zn–W": 3.46}, "lowest_mixture_of_other_formulas": [{"formula": "WO3", "space_group": "Pbcn", "share_of_atoms": 0.667, "formation_energy_eV_per_atom": -2.313, "structure_is_from": "the Materials Project"}, {"formula": "ZnO", "space_group": "P6_3mc", "share_of_atoms": 0.333, "formation_energy_eV_per_atom": -1.636, "structure_is_from": "the Materials Project"}], "energy_above_that_mixture_meV_per_atom": -54}, "measured": ["Measured at 293 K: a = 4.699 Å, b = 5.729 Å, c = 4.937 Å and β = 90.61° (Acta Chemica Scandinavica, 1999; COD 1520641). The relaxed volume is 1.1% smaller. In the measured cell, the relaxed fractional coordinates put every atom within 0.03 Å of its measured place.", "The measured enthalpy of formation is −2.126 eV per atom, at room temperature, taken here to be of the form with space group P2/c (quoted by Friedrich et al., arXiv:1811.08952, 2018).", "The measured bulk modulus is 145 ± 6 GPa, by high-pressure x-ray diffraction, on a powder (Ruiz-Fuertes et al., arXiv:0911.5609, 2009).", "The measured melting point is about 1486 K, by thermal analysis (Trots et al., Journal of Physics: Condensed Matter, 2009).", "The measured heat capacity is 18.32 J/(K·mol of atoms), at 301 K, by adiabatic calorimetry (Popov et al., 2016).", "The measured standard entropy is 19.88 J/(K·mol of atoms), at 298.15 K (assessed by Robie and Hemingway, U.S. Geological Survey Bulletin 2131, 1995).", "The measured thermal conductivity of the lattice is 4.76 W/(m K), along a, at 300 K, by steady-state heat flow, on a single crystal (Popov et al., 2016). In this crystal's measurements, a, b and c should be those of about 4.70, 5.73 and 4.94 Å. They haven't been renamed to suit the calculated cell, which may name its axes otherwise, as may the papers.", "The measured thermal conductivity of the lattice is 3.17 W/(m K), along b, at 300 K, by steady-state heat flow, on a single crystal (Popov et al., 2016). In this crystal's measurements, a, b and c should be those of about 4.70, 5.73 and 4.94 Å. They haven't been renamed to suit the calculated cell, which may name its axes otherwise, as may the papers.", "The measured thermal conductivity of the lattice is 4.54 W/(m K), along c, at 300 K, by steady-state heat flow, on a single crystal (Popov et al., 2016). In this crystal's measurements, a, b and c should be those of about 4.70, 5.73 and 4.94 Å. They haven't been renamed to suit the calculated cell, which may name its axes otherwise, as may the papers.", "The measured highest Raman-active phonon that isn't an LO mode is 906 cm⁻¹, by Raman spectroscopy, on a single crystal (Krutyak et al., 2020).", "The measured static permittivity is about 15, on a polycrystal (quoted by Sun et al., Materials, 2026).", "A measured enthalpy of formation is usually for about 298 K, and from the elements in their standard states. It includes zero-point motion and the heat that the compound and its elements take up from 0 K, which a calculated formation energy leaves out.", "Measured: density 7.87 g/cm³.", "Measured: density 7.872 g/cm³ (wolframite, 298 K, X-ray diffraction).", "Measured: formation enthalpy -1273.8 kJ/mol (monoclinic, 298 K).", "Measured: formation enthalpy -1235 kJ/mol (298 K).", "Measured: formation enthalpy -293 kcal/mol (298 K).", "Measured: volume 11.07 Å³/atom (293 K, diffraction).", "Measured: volume 11.03 Å³/atom (diffraction)."], "notes_on_the_results": {"notes": ["Through its 6 O, Zn shares edges with 2 Zn, and corners with 8 W. Through its 6 O, W shares edges with 2 W, and corners with 8 Zn.", "Learned potentials relaxed some other structures of this formula and put them higher, and DFT didn't calculate them, so one may still be lower. The nearest are in space groups C2/c, Cmcm and F-43m, and are estimated to lie about 55, 75 and 100 meV per atom higher.", "The relaxed crystal is itself among the listed phases, one from the Materials Project, and the Materials Project or the COD lists a sample in its space group.", "No moments survive from a start with parallel spins.", "The band gap is indirect, from a point near k = (0.01, 0.17, 0.28) to the zone-boundary point k = (0, 0.5, 0). The least direct gap lies at the zone-boundary point k = (0, 0.5, 0). Here k is in the reciprocal axes of the conventional cell."]}, "run_times": {"relaxation_and_ground_state": ["Our DFT code, r²SCAN single point, 3 runs (12 atoms): from 5 s (48 k-points) to 11 s (300 k-points) on 4 vCPUs, summing to 27 s.", "Our DFT code, r²SCAN relaxation (12 atoms, 72 k-points, 6 steps): 8 s on 4 vCPUs (AMD EPYC 9R45).", "Our DFT code, r²SCAN single point with band energies, 3 runs (12 atoms, 72 k-points): from 8 s (bands at 49 k-points) to 22 s (bands at 139 k-points) on 4 vCPUs (Intel Xeon), summing to 44 s.", "Our DFT code, r²SCAN+SOC single point with band energies (12 atoms, 48 k-points, bands at 14 k-points): 15 s on 4 vCPUs (Intel Xeon Platinum 8488C).", "Together these used 6.3 vCPU-minutes."]}}